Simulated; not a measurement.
{"formula": "Mg3Mn2Al18", "space_group": "Fd-3m", "property": "phonon spectrum", "method": {"name": "harmonic phonons by finite displacements in r²SCAN", "program": "The DFT code for the forces and phonopy 4.13 for the interpolation, with our own scripts for the force constants and sums", "known_error": "In our tests on crystals that r²SCAN makes magnetic metals, the highest optical frequency at Γ, without any longitudinal shift, was typically 4% from the measured one and at worst 19% (12 crystals), but it gave a stable ferromagnet (hcp Co) a large imaginary mode in two programs."}, "notes": ["The force constants are from frozen waves at 3 distinct wavevectors, on a superlattice that is at least 20 Å across.", "The electrons are smeared by 0.15 eV, which weakens any anomaly that comes from the Fermi surface.", "The sums over the modes are given whether or not the crystal survives to each temperature, and leave out anharmonicity, thermal expansion, the electrons' part and the spins' part.", "The k-points can move a metal's low modes far: in our tests a denser mesh raised one by half in one metal, and made a large imaginary one real in another.", "An instability that the Fermi surface causes between the calculated wavevectors could be missed, as could a weak one to a uniform strain.", "The Debye temperature is that of a Debye spectrum with the same mean frequency, and can lie far from the usual one, which rests on the sound waves.", "The dispersion's lines are in the reciprocal axes of the conventional cell, and run from Γ up to the wave that doubles the primitive cell. A point with * is interpolated, which is least sure for the lowest branches, and can make a real mode imaginary. Only the lowest and the highest modes are listed, and … stands for the rest.", "The remaining notes are on the crystal's structure and ground state.", "r²SCAN can give a metal moments that are too large, or that the real one lacks, and can choose the wrong order."], "structure": {"origin_choice": 2, "cell": {"a": 14.394}, "sites": [["Mg", "8a", 0.125, 0.125, 0.125], ["Mg", "16c", 0, 0, 0], ["Mn", "16d", 0.5, 0.5, 0.5], ["Al", "48f", 0.488, 0.125, 0.125], ["Al", "96g", 0.0582, 0.0582, 0.326]], "relaxed_in": "r²SCAN", "starting_structure": "a calculated one from the Materials Project"}, "values": {"has_imaginary_modes": false, "highest_frequency_cm-1": 393, "optical_frequencies_at_gamma_cm-1": [120, 120, 120, 122, 122, 122, 129, 129, 129, 134, 143, 143, 144, 144, 144, 150, 150, 150, 151, 151, 160, 160, 160, 164, 164, 167, 167, 167, 168, 168, 168, 171, 171, 171, 174, 174, 174, 180, 180, 180, 183, 183, 183, 189, 189, 189, 199, 199, 205, 205, 205, 206, 206, 206, 206, 207, 212, 212, 218, 218, 218, 223, 223, 223, 225, 225, 225, 225, 225, 225, 226, 226, 233, 233, 233, 242, 242, 242, 244, 245, 245, 245, 250, 253, 254, 254, 254, 258, 258, 258, 264, 264, 281, 281, 287, 287, 287, 293, 293, 293, 293, 296, 296, 296, 299, 299, 299, 308, 312, 312, 317, 317, 317, 320, 320, 320, 332, 332, 339, 339, 339, 352, 352, 352, 363, 363, 363, 385, 386, 390, 390, 390, 393, 393, 393], "frequencies_at_zone_boundary_cm-1": {"L": [69, 69, 83, 83, 113, 120, 126, 126, 129, 130, 133, 133, 134, 134, 141, 143, 148, 148, 148, 148, 148, 155, 156, 158, 158, 162, 163, 163, 166, 166, 167, 169, 169, 173, 175, 175, 179, 179, 182, 182, 183, 183, 183, 183, 186, 186, 186, 190, 190, 191, 195, 195, 199, 199, 200, 200, 201, 201, 206, 206, 208, 208, 208, 210, 216, 216, 216, 216, 218, 218, 221, 221, 232, 233, 234, 234, 237, 240, 240, 242, 242, 245, 246, 246, 251, 259, 259, 259, 259, 262, 262, 262, 262, 263, 264, 274, 274, 275, 275, 280, 283, 285, 285, 288, 288, 290, 291, 303, 303, 304, 304, 308, 312, 319, 319, 325, 332, 332, 340, 343, 343, 347, 347, 352, 359, 359, 361, 365, 365, 368, 369, 378, 382, 382, 388, 388, 390, 390], "X": [83, 83, 95, 95, 111, 111, 114, 114, 124, 124, 128, 128, 144, 144, 145, 145, 145, 145, 151, 151, 160, 160, 160, 160, 160, 160, 161, 161, 167, 167, 172, 172, 175, 175, 175, 175, 179, 179, 183, 183, 184, 184, 185, 185, 185, 185, 189, 189, 189, 189, 191, 191, 195, 195, 199, 199, 202, 202, 206, 206, 208, 208, 208, 208, 215, 215, 215, 215, 217, 217, 217, 217, 220, 220, 236, 236, 237, 237, 239, 239, 244, 244, 248, 248, 251, 251, 256, 256, 261, 261, 263, 263, 264, 264, 270, 270, 279, 279, 282, 282, 285, 285, 287, 287, 289, 289, 292, 292, 294, 294, 313, 313, 316, 316, 322, 322, 337, 337, 345, 345, 350, 350, 351, 351, 358, 358, 360, 360, 368, 368, 376, 376, 380, 380, 386, 386, 387, 387]}, "dispersion_cm-1": {"(ζ, 0, 0)": {"ζ = 0": [0, 0, 0, 120, 120, 120, 122, 122, 122, 129, 129, 129, 134, 143, 143, 144, 144, 144, 150, 150, 150, 151, 151, 160, 160, 160, 164, 164, 167, 167, 167, 168, 168, 168, 171, 171, 171, 174, 174, 174, "…", 363, 363, 363, 385, 386, 390, 390, 390, 393, 393, 393], "ζ = 1/2*": [47, 47, 78, 111, 111, 115, 116, 116, 120, 122, 132, 137, 138, 138, 141, 141, 150, 150, 151, 152, 153, "…", 382, 386, 386, 389, 390, 390, 390], "ζ = 1": [83, 83, 95, 95, 111, 111, 114, 114, 124, 124, 128, 128, 144, 144, 145, 145, 145, 145, 151, 151, 160, 160, 160, 160, 160, 160, 161, 161, 167, 167, "…", 368, 368, 376, 376, 380, 380, 386, 386, 387, 387]}, "(ζ, ζ, 0)": {"ζ = 0": [0, 0, 0, 120, 120, 120, 122, 122, 122, 129, 129, 129, 134, 143, 143, 144, 144, 144, 150, 150, 150, 151, 151, 160, 160, 160, 164, 164, 167, 167, 167, 168, 168, 168, 171, 171, 171, 174, 174, 174, "…", 363, 363, 363, 385, 386, 390, 390, 390, 393, 393, 393], "ζ = 1/2*": [63, 66, 98, 100, 104, 104, 113, 127, 128, 129, 130, 130, 135, 137, 142, "…", 384, 388, 388, 389, 389], "ζ = 1": [83, 83, 95, 95, 111, 111, 114, 114, 124, 124, 128, 128, 144, 144, 145, 145, 145, 145, 151, 151, 160, 160, 160, 160, 160, 160, 161, 161, 167, 167, "…", 368, 368, 376, 376, 380, 380, 386, 386, 387, 387]}, "(ζ, ζ, ζ)": {"ζ = 0": [0, 0, 0, 120, 120, 120, 122, 122, 122, 129, 129, 129, 134, 143, 143, 144, 144, 144, 150, 150, 150, 151, 151, 160, 160, 160, 164, 164, 167, 167, 167, 168, 168, 168, 171, 171, 171, 174, 174, 174, "…", 363, 363, 363, 385, 386, 390, 390, 390, 393, 393, 393], "ζ = 1/4*": [40, 40, 69, 105, 105, 116, 122, 122, 123, 130, 132, 132, 138, 138, 138, 148, 148, 149, 149, 150, 150, 154, "…", 383, 387, 387, 389, 391, 391, 391], "ζ = 1/2": [69, 69, 83, 83, 113, 120, 126, 126, 129, 130, 133, 133, 134, 134, 141, 143, 147, 147, 148, 148, 148, 155, "…", 378, 382, 382, 388, 388, 390, 390]}}, "density_of_states": {"bin_width_cm-1": 20, "percent_of_modes": [0, 0, 0, 1, 1, 3, 5, 8, 10, 12, 11, 6, 8, 7, 7, 4, 3, 5, 4, 4]}, "mean_frequency_cm-1": 233, "mean_frequency_by_element_cm-1": {"Mg": 183, "Mn": 205, "Al": 244}, "debye_temperature_of_the_mean_frequency_K": 447, "widest_gap_cm-1": 0, "zero_point_energy_meV_per_atom": 43.3, "vibrational_free_energy_meV_per_atom": {"50 K": 43, "100 K": 42, "200 K": 30, "298 K": 9, "600 K": -98, "1000 K": -298}, "vibrational_entropy_J_per_K_mol_atoms": {"50 K": 1.0, "100 K": 5.6, "200 K": 16.6, "298 K": 25.0, "600 K": 41.4, "1000 K": 53.9}, "isochoric_heat_capacity_J_per_K_mol_atoms": {"50 K": 3.0, "100 K": 11.3, "200 K": 19.6, "298 K": 22.3, "600 K": 24.2, "1000 K": 24.7}, "isochoric_specific_heat_at_298_K_J_per_g_K": 0.767, "mean_on_site_force_constant_N_per_m": {"Mg": 51, "Mn": 149, "Al": 105}, "rms_displacement_along_one_axis_at_298_K_Å": {"Mg": 0.11, "Mn": 0.071, "Al": 0.088}, "rms_displacement_along_one_axis_at_0_K_Å": {"Mg": 0.064, "Mn": 0.041, "Al": 0.054}}, "ground_state": {"method": "r²SCAN", "program": "dft", "energy_above_hull_meV_per_atom": 0, "magnetic_order": "ferromagnetic"}, "notes_on_the_results": {"notes": ["The zone's boundary is listed only where a wave doubles the cell. The softest mode there has 77% of its kinetic energy on Al and 19% on Mn, and moves the atoms mostly across the wavevector.", "The spectrum has no gap wider than 6 cm⁻¹.", "The forces are those of its calculated ferromagnetic order at 0 K."]}, "run_times": {"this_property": ["r²SCAN single point, 36 runs (spin-polarised): from 26 s (46 atoms, 128 k-points) to 17 min (92 atoms, 64 k-points) on 16 vCPUs, summing to 3.7 h.", "phonopy, phonon spectrum and thermal properties from given force constants (46 atoms): 2 s on 4 vCPUs (AMD EPYC).", "phonopy, phonon density of states from given force constants (46 atoms): 3 s on 4 vCPUs (AMD EPYC).", "phonopy, phonon dispersion from given force constants (46 atoms): 2 s on 4 vCPUs (AMD EPYC).", "Together these used 60 vCPU-hours."]}}